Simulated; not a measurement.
{"formula": "Mg2Rh4InSn", "space_group": "P4/mmm", "property": "Mössbauer parameters", "of": {"nucleus": "119Sn"}, "method": {"name": "r²SCAN", "program": "dft", "known_error": "In our tests its isomer shifts missed 27 measured ones by 0.12 mm/s on average, and its splittings were typically a quarter off, and too large for tin(II)."}, "notes": ["The parameters are for atoms at rest. Velocities are for the γ ray of 23.87 keV. The splitting has the sign of eQVzz, for the excited level's tabulated quadrupole moment Q of −132 mb (Stone, IAEA, INDC(NDS)-0833, 2021).", "The isomer shift is against CaSnO₃ or SnO₂, from the density at the nucleus by a straight line that is fitted to the measured shifts of 27 sites. How well it ranks similar crystals hasn't been tested.", "Spin–orbit coupling is left out, which can move the gradients at and beside In and Sn. In our tests it moved some heavy elements' by next to nothing, and Bi's in Bi₂Se₃ by over half."], "structure": {"cell": {"a": 4.444, "c": 6.287}, "sites": [["Mg", "1a", 0, 0, 0], ["Mg", "1d", 0.5, 0.5, 0.5], ["Rh", "4i", 0, 0.5, 0.2461], ["In", "1b", 0, 0, 0.5], ["Sn", "1c", 0.5, 0.5, 0]], "relaxed_in": "r²SCAN", "starting_structure": "a calculated one from the Open Quantum Materials Database"}, "values": {"sites": {"Sn": {"isomer_shift_mm_per_s": 1.25, "quadrupole_splitting_mm_per_s": -0.02, "Vzz_1e21_V_per_m2": 0.28, "asymmetry": 0, "Vzz_axis": "along c"}}}, "ground_state": {"method": "r²SCAN", "program": "dft", "energy_above_hull_meV_per_atom": 0, "magnetic_order": "none"}, "notes_on_the_results": {"notes": ["By Löwdin's projections, Sn's valence shell holds 1.35 s and 2.95 p electrons, of which the p orbital along the axis of Vzz holds 0.98 electrons, and the two across it 0.98 each on average. These counts move charge from anions to cations, so they compare only between sites with like neighbours, and to about 0.03 electron. In our tests an imbalance of under 0.2 electron followed the gradient poorly. In a few test crystals an s electron was worth about +3.6 mm/s of shift, and a p electron −0.4."]}, "run_times": {"this_property": ["r²SCAN single point with electric field gradients (8 atoms, 3,042 k-points): 13 s on 16 vCPUs (AMD EPYC).", "r²SCAN single point with electric field gradients (8 atoms, 1,372 k-points): 25 s on 4 vCPUs (AMD EPYC).", "r²SCAN single point (8 atoms, 720 k-points): 18 s on 4 vCPUs (Intel Xeon).", "Together these used 6.3 vCPU-minutes."]}}